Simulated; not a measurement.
{"formula": "GeV4Te4S4", "space_group": "F-43m", "property": "relaxed structure and formation energy", "method": {"name": "r²SCAN", "program": "dft", "known_error": "On compounds other than oxides and halides in our tests, it missed measured formation enthalpies by 0.06 eV per atom and volumes by 1.6% on average. Its competing phases and elements may have used any of our builds. Put on one zero, their energies agreed within 0.13 meV per atom in nine of ten, but about one magnetic run in fifty ended in another state."}, "notes": ["A learned potential took the relaxation's first steps, and DFT finished it. No distortion of lower symmetry was looked for, except any that an order of spins or orbitals brings, so the crystal may be unstable against one.", "The values with spin–orbit coupling rest on a further run, with no atom moved and the spins started along c. All the others leave it out.", "The hull is built from a list of measured and predicted phases of these elements, in the same method. Most of those were relaxed by a learned potential and then loosely by DFT, which in a few left the potential's cell as it was.", "In our tests the cohesive energies of 22 transition metals missed by 0.4 eV per atom on average, and a compound carries its elements' errors in proportion.", "Our list of phases has no other structure of this formula, so none was compared.", "Its gap is called direct or indirect in the zone of the magnetic cell, which is twice as large as the crystal's primitive cell and folds its bands.", "r²SCAN can choose the wrong magnetic order, or give one to a crystal that really has none."], "caution": "Some of these results are doubtful; see the notes after them.", "values": {"formation_energy_eV_per_atom": -0.77, "energy_above_hull_meV_per_atom": 68, "cohesive_energy_eV_per_atom": 4.11, "band_gap_eV": 0.12, "gap_is_direct": false, "least_direct_gap_eV": 0.16, "density_g_per_cm3": 4.86, "volume_Å3_per_atom": 24.04, "magnetic_order": "antiferromagnetic", "kind_of_order_is_decided_in_this_method": true, "net_moment_μB_per_formula_unit": 0.0, "formation_energy_with_spin_orbit_eV_per_atom": -0.767, "band_gap_with_spin_orbit_eV": 0.08, "dimensions_of_bonding": 3, "is_polar": false, "nearest_neighbours_Å": {"V–S": 2.32, "Ge–Te": 2.56}, "neighbours": {"Ge": "4 Te at 2.56 Å [GeTe₄ tetrahedron]", "V": "3 S at 2.32 Å, 3 Te at 2.91 Å and 3 V at 2.99 Å [VS₃Te₃ octahedron, angles 72 to 99°]", "Te": "1 Ge at 2.56 Å and 3 V at 2.91 Å", "S": "3 V at 2.32 Å"}, "lowest_mixture_of_other_formulas": [{"formula": "V3S4", "space_group": "C2/m", "share_of_atoms": 0.538, "formation_energy_eV_per_atom": -1.304, "structure_is_from": "the Materials Project"}, {"formula": "VTe2", "space_group": "Pa-3", "share_of_atoms": 0.231, "formation_energy_eV_per_atom": -0.54, "structure_is_by_analogy": true}, {"formula": "Ge4Te9", "space_group": "Pca2_1", "share_of_atoms": 0.2, "formation_energy_eV_per_atom": -0.048, "structure_is_by_analogy": true}, {"formula": "GeTe", "space_group": "R-3m", "share_of_atoms": 0.031, "formation_energy_eV_per_atom": -0.066, "structure_is_from": "Alexandria"}], "energy_above_that_mixture_meV_per_atom": 68}, "structure": {"cell": {"a": 10.773}, "sites": [["Ge", "4a", 0, 0, 0], ["V", "16e", 0.402, 0.402, 0.402], ["Te", "16e", 0.1372, 0.1372, 0.1372], ["S", "16e", 0.6158, 0.6158, 0.6158]], "relaxed_in": "r²SCAN", "before_relaxation": {"source": "a calculated one, made by putting other elements into a structure from the Materials Project or the Crystallography Open Database and relaxing it with the learned potential PET-OMat", "space_group": "F-43m", "cell": {"a": 10.675}, "sites": [["Ge", "4a", 0, 0, 0], ["V", "16e", 0.4064, 0.4064, 0.4064], ["Te", "16e", 0.1399, 0.1399, 0.1399], ["S", "16e", 0.619, 0.619, 0.619]]}}, "notes_on_the_results": {"notes": ["Through its 4 Te, Ge shares corners with 12 V. Through its 3 Te and 3 S, V shares edges with 6 V, and corners with 3 Ge.", "The formation energy is relative to diamond Ge, bcc V, trigonal Te and orthorhombic S₈.", "In its magnetic order, a distortion strains the crystal by up to 1.1% and shifts atoms by up to 0.02 Å, which is averaged out in the structure that is given. Before that averaging, V has 3 S (2 at 2.30 and 1 at 2.37 Å).", "Spin–orbit coupling changes the gap by at most a third, and on average narrows the direct gaps by under a third of the least one, so the bands are taken not to be inverted by it. Its band edges weren't searched for again with spin–orbit coupling, so its gap with that may be too wide.", "Calculated moments can open a gap as narrow as this crystal's in one that is really a metal, as r²SCAN's do in TaSe₂, though a real gap may also be wider."]}, "run_times": {"relaxation_and_ground_state": ["The learned potential PET-OMat, first guess at the structure, which DFT may not use (13 atoms): 12 s on 4 vCPUs (AMD EPYC).", "r²SCAN single point, 7 runs (13 atoms, spin-polarised): from 11 s (4×4×4 k-mesh, light settings) to 90 s (7×7×7 k-mesh) on 4 vCPUs, summing to 3.8 min.", "r²SCAN relaxation (13 atoms, 5×5×5 k-mesh, spin-polarised, 6 steps): 2.3 min on 4 vCPUs (Intel Xeon 6975P-C).", "r²SCAN single point, 14 runs: from 12 s (13 atoms, 5×5×5 k-mesh, light settings) to 2.9 min (26 atoms, 150 k-points, spin-polarised) on 4 vCPUs, summing to 11 min.", "r²SCAN single point, 6 runs (spin-polarised, light settings): from 6 s (13 atoms, 5×5×5 k-mesh) to 1.7 min (26 atoms, 64 k-points) on 16 vCPUs, summing to 3.6 min.", "r²SCAN single point, 2 runs (26 atoms, 64 k-points, spin-polarised): 4 s (light settings) and 4 s on one H100 GPU.", "r²SCAN relaxation, 4 runs (spin-polarised): from 64 s (13 atoms, 5×5×5 k-mesh, 7 steps) to 3.9 min (26 atoms, 64 k-points, 7 steps) on 4 vCPUs, summing to 9.6 min.", "r²SCAN relaxation, 3 runs (spin-polarised): from 4 s (13 atoms, 7×7×7 k-mesh, 3 steps) to 7 s (26 atoms, 64 k-points, 8 steps) on one H100 GPU, summing to 16 s.", "r²SCAN relaxation (13 atoms, 5×5×5 k-mesh, spin-polarised, 8 steps): 44 s on 16 vCPUs (Intel Xeon).", "r²SCAN single point with band energies, 2 runs (26 atoms, 64 k-points, spin-polarised): 25 s (bands at 5 k-points) and 95 s (bands at 64 k-points) on 16 vCPUs (AMD EPYC).", "r²SCAN single point with band energies (26 atoms, 64 k-points, bands at 40 k-points, spin-polarised): 5 s on one H100 GPU.", "r²SCAN single point with band energies (26 atoms, 36 k-points, bands at 11 k-points, spin-polarised): 88 s on 4 vCPUs (Intel Xeon 6975P-C).", "r²SCAN+SOC single point with band energies (26 atoms, 36 k-points, bands at 11 k-points): 27 min on 4 vCPUs (AMD EPYC).", "Together these used 5.4 vCPU-hours and 29 s of an H100."]}}